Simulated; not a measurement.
{"formula": "Li2YCl5", "space_group": "Cmcm", "property": "spin–orbit splittings at the band edges", "method": {"name": "r²SCAN with spin–orbit coupling", "program": "dft", "known_error": "In our tests on 11 semiconductors with no atom heavier than tellurium, r²SCAN's split-off energies were typically 5% under the measured ones (in Carrier and Wei, arXiv:cond-mat/0403409), while its gaps are usually too narrow, and its spin splittings have had only one test against measurement (Sakano et al., arXiv:1205.3005)."}, "notes": ["The bands, and so the gap, were made self-consistent with spin–orbit coupling, with no atom moved.", "The crystal has an inversion, which with time reversal keeps every level twofold, so no band's spins are split.", "Coordinates of k are in the reciprocal axes of the conventional cell.", "The remaining notes are on the crystal's structure and ground state.", "The gap of a halide in r²SCAN+rVV10 is typically 25 to 35% too narrow, by our tests."], "values": {"r²SCAN_gap_without_the_coupling_eV": 4.83, "r²SCAN_gap_with_the_coupling_eV": 4.83, "valence_top_at": "Γ", "conduction_bottom_at": "near k = (0, 1, 0.33)", "valence_spin_splitting_meV": 0, "valence_spin_splitting_coefficient_α_eV_Å": 0, "conduction_spin_splitting_meV": 0, "conduction_spin_splitting_coefficient_α_eV_Å": 0}, "structure": {"cell": {"a": 5.11, "b": 12.032, "c": 12.905}, "sites": [["Li", "8f", 0, 0.1442, 0.0382], ["Y", "4c", 0, 0.7952, 0.25], ["Cl", "4c", 0, 0.2413, 0.25], ["Cl", "8f", 0, 0.0417, 0.6208], ["Cl", "8f", 0, 0.3234, 0.5734]], "relaxed_in": "r²SCAN+rVV10", "starting_structure": "a calculated one from the Alexandria database"}, "ground_state": {"method": "r²SCAN+rVV10", "program": "dft", "energy_above_hull_meV_per_atom": 70, "magnetic_order": "none"}, "notes_on_the_results": {"notes": ["Without the coupling, neither edge is a threefold level that lies clear of the other bands, so no split-off energy is given."]}, "run_times": {"this_property": ["r²SCAN single point, 2 runs (16 atoms): 10 s (24 k-points) and 23 s (108 k-points) on 4 vCPUs (Intel Xeon).", "r²SCAN single point with band energies (16 atoms, 24 k-points, bands at 36 k-points): 16 s on 16 vCPUs (Intel Xeon).", "r²SCAN single point with band energies (16 atoms, 24 k-points, bands at 23 k-points): 15 s on 4 vCPUs (Intel Xeon).", "r²SCAN+SOC single point with band energies (16 atoms, 24 k-points, with a search for the band edges over many further k-points): 15 s on 16 vCPUs (Intel Xeon).", "Together these used 11 vCPU-minutes."]}}